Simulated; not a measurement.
{"series": "β-hydride elimination, as the face changes (reaction: C₂H₅* → H* + C₂H₄(g); crystal: 4H-SiC; cover of the other sites: H; other atom's group: H)", "what_changes": "the face", "about": "These values are gathered from the members' own records, and the series may have further members that aren't given here. A pair of members is compared in the methods that have both. The methods disagree on it if two put it in opposite orders, each by more than any stated margin, and it's otherwise too close to tell if one is within that margin. Signs are counted likewise. A percentage is null where the mean size is within the margin. Agreement between methods doesn't show that they're right.", "quantities": [{"quantity": "the barrier from the lowest earlier minimum on the surface to the saddle, in eV", "methods_and_checks": ["Plane-wave PAW DFT on slabs in the DFT code, with no zero-point terms. A learned potential proposed the structures, r²SCAN+rVV10 converged them, and any other method is a single point on those. Too few measurements were found to check this sort of step. Against 2 barriers to ethylene's leaving from ethyl groups on Si(001), with and without Ge, with zero-point terms added and the lowest of our mechanisms for each, r²SCAN+rVV10 was off by 0.06 eV on average (3% of their mean size), and too high in 1. On the same structures the error was 0.17 eV (9%) in HSE06-D3(BJ), 0.16 eV (8%) in rev-vdW-DF2, 0.59 eV (31%) in RPBE. Both references rest on desorption peaks with an assumed prefactor, and are uncertain by about 15%. RPBE has no dispersion term, so can put a state that dispersion binds, as it does a large adsorbed molecule, far too high. The methods' agreement is therefore also counted without it. A value “on a cluster” is a hybrid's on the slab, corrected to the named method on a cluster that is cut from it, and so isn't independent of that hybrid's."], "members": [{"member": "(000-1) with bilayer steps, at two neighbouring atoms of a step's edge (Si–C₂H₅ and Si–H)", "r²SCAN+rVV10": 3.33, "CCSD(T) on a cluster": 3.62, "HSE06-D3(BJ)": 3.41, "rev-vdW-DF2": 3.2, "RPBE": 3.16, "ωB97M-V": 3.54}, {"member": "(000-1), at two neighbouring top atoms (C–C₂H₅ and C–H)", "note": "Its own record lists a doubt.", "r²SCAN+rVV10": 4.01, "CCSD(T) on a cluster": 4.37, "HSE06-D3(BJ)": 4.17, "rev-vdW-DF2": 3.87, "RPBE": 3.74, "ωB97M-V": 4.45}, {"member": "(0001) with bilayer steps, at two neighbouring atoms of a step's edge (C–C₂H₅ and C–H)", "note": "Its own record lists a doubt.", "r²SCAN+rVV10": 3.46, "CCSD(T) on a cluster": 3.76, "HSE06-D3(BJ)": 3.65, "rev-vdW-DF2": 3.35, "RPBE": 3.23, "ωB97M-V": 3.78}, {"member": "(0001), at two neighbouring top atoms (Si–C₂H₅ and Si–H)", "r²SCAN+rVV10": 3.76, "CCSD(T) on a cluster": 4.0, "HSE06-D3(BJ)": 3.8, "rev-vdW-DF2": 3.57, "RPBE": 3.66, "ωB97M-V": 3.96}, {"member": "(11-20), at two bonded surface atoms (Si–C₂H₅ and C–H)", "r²SCAN+rVV10": 4.61, "CCSD(T) on a cluster": 4.87, "HSE06-D3(BJ)": 4.69, "rev-vdW-DF2": 4.4, "RPBE": 4.38, "ωB97M-V on a cluster": 4.79}], "agreement": {"margin": 0.03, "all methods but CCSD(T) on a cluster and RPBE and ωB97M-V on a cluster": {"on_each_member's_sign": {"agree": 5, "disagree": 0}, "on_each_pair's_order": {"agree": 10, "disagree": 0}}, "all methods": {"on_each_member's_sign": {"agree": 5, "disagree": 0}, "on_each_pair's_order": {"agree": 10, "disagree": 0}}, "HSE06-D3(BJ) against r²SCAN+rVV10": {"on_each_member's_sign": {"agree": 5, "disagree": 0}, "on_each_pair's_order": {"agree": 10, "disagree": 0}, "mean_difference": 0.11, "mean_absolute_difference_as_percent_of_the_mean_size": 2.9, "mean_absolute_difference_in_changes_between_members_as_percent_of_their_mean_size": 12.2}, "rev-vdW-DF2 against r²SCAN+rVV10": {"on_each_member's_sign": {"agree": 5, "disagree": 0}, "on_each_pair's_order": {"agree": 10, "disagree": 0}, "mean_difference": -0.156, "mean_absolute_difference_as_percent_of_the_mean_size": 4.1, "mean_absolute_difference_in_changes_between_members_as_percent_of_their_mean_size": 8.4}, "ωB97M-V against r²SCAN+rVV10": {"on_each_member's_sign": {"agree": 4, "disagree": 0}, "on_each_pair's_order": {"agree": 6, "disagree": 0}, "mean_difference": 0.293, "mean_absolute_difference_as_percent_of_the_mean_size": 8.0, "mean_absolute_difference_in_changes_between_members_as_percent_of_their_mean_size": 35.5}, "CCSD(T) on a cluster against r²SCAN+rVV10": {"on_each_member's_sign": {"agree": 5, "disagree": 0}, "on_each_pair's_order": {"agree": 10, "disagree": 0}, "mean_difference": 0.29, "mean_absolute_difference_as_percent_of_the_mean_size": 7.6, "mean_absolute_difference_in_changes_between_members_as_percent_of_their_mean_size": 9.0}, "RPBE against r²SCAN+rVV10": {"on_each_member's_sign": {"agree": 5, "disagree": 0}, "on_each_pair's_order": {"agree": 10, "disagree": 0}, "mean_difference": -0.2, "mean_absolute_difference_as_percent_of_the_mean_size": 5.2, "mean_absolute_difference_in_changes_between_members_as_percent_of_their_mean_size": 12.9}}}, {"quantity": "the largest rise on the whole way from the reactants to the products, any desorption included, in eV", "methods_and_checks": ["Plane-wave PAW DFT on slabs in the DFT code, with no zero-point terms. A learned potential proposed the structures, r²SCAN+rVV10 converged them, and any other method is a single point on those. Too few measurements were found to check this sort of step. Against 2 barriers to ethylene's leaving from ethyl groups on Si(001), with and without Ge, with zero-point terms added and the lowest of our mechanisms for each, r²SCAN+rVV10 was off by 0.06 eV on average (3% of their mean size), and too high in 1. On the same structures the error was 0.17 eV (9%) in HSE06-D3(BJ), 0.16 eV (8%) in rev-vdW-DF2, 0.59 eV (31%) in RPBE. Both references rest on desorption peaks with an assumed prefactor, and are uncertain by about 15%. RPBE has no dispersion term, so can put a state that dispersion binds, as it does a large adsorbed molecule, far too high. The methods' agreement is therefore also counted without it. A value “on a cluster” is a hybrid's on the slab, corrected to the named method on a cluster that is cut from it, and so isn't independent of that hybrid's."], "members": [{"member": "(000-1) with bilayer steps, at two neighbouring atoms of a step's edge (Si–C₂H₅ and Si–H)", "r²SCAN+rVV10": 3.33, "CCSD(T) on a cluster": 3.62, "HSE06-D3(BJ)": 3.41, "rev-vdW-DF2": 3.2, "RPBE": 3.16, "ωB97M-V": 3.54}, {"member": "(000-1), at two neighbouring top atoms (C–C₂H₅ and C–H)", "note": "Its own record lists a doubt.", "r²SCAN+rVV10": 4.01, "CCSD(T) on a cluster": 4.37, "HSE06-D3(BJ)": 4.17, "rev-vdW-DF2": 3.87, "RPBE": 3.74, "ωB97M-V": 4.45}, {"member": "(0001) with bilayer steps, at two neighbouring atoms of a step's edge (C–C₂H₅ and C–H)", "note": "Its own record lists a doubt.", "r²SCAN+rVV10": 3.46, "CCSD(T) on a cluster": 3.76, "HSE06-D3(BJ)": 3.65, "rev-vdW-DF2": 3.35, "RPBE": 3.23, "ωB97M-V": 3.78}, {"member": "(0001), at two neighbouring top atoms (Si–C₂H₅ and Si–H)", "r²SCAN+rVV10": 3.76, "CCSD(T) on a cluster": 4.0, "HSE06-D3(BJ)": 3.8, "rev-vdW-DF2": 3.57, "RPBE": 3.66, "ωB97M-V": 3.96}, {"member": "(11-20), at two bonded surface atoms (Si–C₂H₅ and C–H)", "r²SCAN+rVV10": 4.61, "CCSD(T) on a cluster": 4.87, "HSE06-D3(BJ)": 4.69, "rev-vdW-DF2": 4.4, "RPBE": 4.38, "ωB97M-V on a cluster": 4.79}], "agreement": {"margin": 0.03, "all methods but CCSD(T) on a cluster and RPBE and ωB97M-V on a cluster": {"on_each_member's_sign": {"agree": 5, "disagree": 0}, "on_each_pair's_order": {"agree": 10, "disagree": 0}}, "all methods": {"on_each_member's_sign": {"agree": 5, "disagree": 0}, "on_each_pair's_order": {"agree": 10, "disagree": 0}}, "HSE06-D3(BJ) against r²SCAN+rVV10": {"on_each_member's_sign": {"agree": 5, "disagree": 0}, "on_each_pair's_order": {"agree": 10, "disagree": 0}, "mean_difference": 0.11, "mean_absolute_difference_as_percent_of_the_mean_size": 2.9, "mean_absolute_difference_in_changes_between_members_as_percent_of_their_mean_size": 12.2}, "rev-vdW-DF2 against r²SCAN+rVV10": {"on_each_member's_sign": {"agree": 5, "disagree": 0}, "on_each_pair's_order": {"agree": 10, "disagree": 0}, "mean_difference": -0.156, "mean_absolute_difference_as_percent_of_the_mean_size": 4.1, "mean_absolute_difference_in_changes_between_members_as_percent_of_their_mean_size": 8.4}, "ωB97M-V against r²SCAN+rVV10": {"on_each_member's_sign": {"agree": 4, "disagree": 0}, "on_each_pair's_order": {"agree": 6, "disagree": 0}, "mean_difference": 0.293, "mean_absolute_difference_as_percent_of_the_mean_size": 8.0, "mean_absolute_difference_in_changes_between_members_as_percent_of_their_mean_size": 35.5}, "CCSD(T) on a cluster against r²SCAN+rVV10": {"on_each_member's_sign": {"agree": 5, "disagree": 0}, "on_each_pair's_order": {"agree": 10, "disagree": 0}, "mean_difference": 0.29, "mean_absolute_difference_as_percent_of_the_mean_size": 7.6, "mean_absolute_difference_in_changes_between_members_as_percent_of_their_mean_size": 9.0}, "RPBE against r²SCAN+rVV10": {"on_each_member's_sign": {"agree": 5, "disagree": 0}, "on_each_pair's_order": {"agree": 10, "disagree": 0}, "mean_difference": -0.2, "mean_absolute_difference_as_percent_of_the_mean_size": 5.2, "mean_absolute_difference_in_changes_between_members_as_percent_of_their_mean_size": 12.9}}}, {"quantity": "the reaction energy, in eV", "methods_and_checks": ["Plane-wave PAW DFT on slabs in the DFT code, with no zero-point terms. A learned potential proposed the structures, r²SCAN+rVV10 converged them, and any other method is a single point on those. Too few measurements were found to check this sort of step. Against 2 barriers to ethylene's leaving from ethyl groups on Si(001), with and without Ge, with zero-point terms added and the lowest of our mechanisms for each, r²SCAN+rVV10 was off by 0.06 eV on average (3% of their mean size), and too high in 1. On the same structures the error was 0.17 eV (9%) in HSE06-D3(BJ), 0.16 eV (8%) in rev-vdW-DF2, 0.59 eV (31%) in RPBE. Both references rest on desorption peaks with an assumed prefactor, and are uncertain by about 15%. RPBE has no dispersion term, so can put a state that dispersion binds, as it does a large adsorbed molecule, far too high. The methods' agreement is therefore also counted without it. A value “on a cluster” is a hybrid's on the slab, corrected to the named method on a cluster that is cut from it, and so isn't independent of that hybrid's."], "members": [{"member": "(000-1) with bilayer steps, at two neighbouring atoms of a step's edge (Si–C₂H₅ and Si–H)", "r²SCAN+rVV10": 1.23, "CCSD(T) on a cluster": 1.16, "HSE06-D3(BJ)": 1.35, "rev-vdW-DF2": 1.09, "RPBE": 0.5, "ωB97M-V": 1.21}, {"member": "(000-1), at two neighbouring top atoms (C–C₂H₅ and C–H)", "note": "Its own record lists a doubt.", "r²SCAN+rVV10": 0.91, "CCSD(T) on a cluster": 0.88, "HSE06-D3(BJ)": 1.04, "rev-vdW-DF2": 0.86, "RPBE": 0.18, "ωB97M-V": 0.92}, {"member": "(0001) with bilayer steps, at two neighbouring atoms of a step's edge (C–C₂H₅ and C–H)", "note": "Its own record lists a doubt.", "r²SCAN+rVV10": 0.54, "CCSD(T) on a cluster": 0.51, "HSE06-D3(BJ)": 0.69, "rev-vdW-DF2": 0.49, "RPBE": -0.2, "ωB97M-V": 0.55}, {"member": "(0001), at two neighbouring top atoms (Si–C₂H₅ and Si–H)", "r²SCAN+rVV10": 1.45, "CCSD(T) on a cluster": 1.4, "HSE06-D3(BJ)": 1.59, "rev-vdW-DF2": 1.31, "RPBE": 0.73, "ωB97M-V": 1.46}, {"member": "(11-20), at two bonded surface atoms (Si–C₂H₅ and C–H)", "r²SCAN+rVV10": 1.52, "CCSD(T) on a cluster": 1.47, "HSE06-D3(BJ)": 1.64, "rev-vdW-DF2": 1.38, "RPBE": 0.8, "ωB97M-V on a cluster": 1.53}], "agreement": {"margin": 0.03, "all methods but CCSD(T) on a cluster and RPBE and ωB97M-V on a cluster": {"on_each_member's_sign": {"agree": 5, "disagree": 0}, "on_each_pair's_order": {"agree": 10, "disagree": 0}}, "all methods": {"on_each_member's_sign": {"agree": 4, "disagree": 1}, "on_each_pair's_order": {"agree": 10, "disagree": 0}}, "HSE06-D3(BJ) against r²SCAN+rVV10": {"on_each_member's_sign": {"agree": 5, "disagree": 0}, "on_each_pair's_order": {"agree": 10, "disagree": 0}, "mean_difference": 0.132, "mean_absolute_difference_as_percent_of_the_mean_size": 11.7, "mean_absolute_difference_in_changes_between_members_as_percent_of_their_mean_size": 3.2}, "rev-vdW-DF2 against r²SCAN+rVV10": {"on_each_member's_sign": {"agree": 5, "disagree": 0}, "on_each_pair's_order": {"agree": 10, "disagree": 0}, "mean_difference": -0.104, "mean_absolute_difference_as_percent_of_the_mean_size": 9.2, "mean_absolute_difference_in_changes_between_members_as_percent_of_their_mean_size": 10.8}, "ωB97M-V against r²SCAN+rVV10": {"on_each_member's_sign": {"agree": 4, "disagree": 0}, "on_each_pair's_order": {"agree": 6, "disagree": 0}, "mean_difference": 0.0025, "mean_absolute_difference_as_percent_of_the_mean_size": 1.2, "mean_absolute_difference_in_changes_between_members_as_percent_of_their_mean_size": 3.0}, "CCSD(T) on a cluster against r²SCAN+rVV10": {"on_each_member's_sign": {"agree": 5, "disagree": 0}, "on_each_pair's_order": {"agree": 10, "disagree": 0}, "mean_difference": -0.046, "mean_absolute_difference_as_percent_of_the_mean_size": 4.1, "mean_absolute_difference_in_changes_between_members_as_percent_of_their_mean_size": 4.0}, "RPBE against r²SCAN+rVV10": {"on_each_member's_sign": {"agree": 4, "disagree": 1}, "on_each_pair's_order": {"agree": 10, "disagree": 0}, "mean_difference": -0.728, "mean_absolute_difference_as_percent_of_the_mean_size": 64.4, "mean_absolute_difference_in_changes_between_members_as_percent_of_their_mean_size": 2.0}}}]}